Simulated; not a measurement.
{"formula": "La4YAu5", "space_group": "P4/mmm", "property": "Mössbauer parameters", "of": {"nucleus": "197Au"}, "method": {"name": "r²SCAN", "program": "dft", "known_error": "Those of linear gold(I) were 11 to 38% too small, and those of square-planar gold(III) up to 1.9 mm/s off, most of all where the measured one is near zero."}, "notes": ["Spin–orbit coupling is left out, which can move the gradients at and beside Au. In our tests it moved some heavy elements' by next to nothing, and Bi's in Bi₂Se₃ by over half.", "The line was fitted to shifts from −1.47 to +2.45 mm/s, so one outside that range may be further off."], "caution": "Some of these results are doubtful; see the notes after them.", "structure": {"cell": {"a": 3.728, "c": 18.734}, "sites": [["La", "2g", 0, 0, 0.1944], ["La", "2g", 0, 0, 0.3982], ["Y", "1a", 0, 0, 0], ["Au", "1d", 0.5, 0.5, 0.5], ["Au", "2h", 0.5, 0.5, 0.0869], ["Au", "2h", 0.5, 0.5, 0.2967]], "relaxed_in": "r²SCAN", "starting_structure": "a calculated one from the Alexandria database"}, "values": {"sites": {"Au1": {"isomer_shift_mm_per_s": null, "quadrupole_splitting_mm_per_s": -0.1}, "Au2": {"isomer_shift_mm_per_s": null, "quadrupole_splitting_mm_per_s": -0.35, "Vzz_1e21_V_per_m2": -3.34, "asymmetry": 0, "Vzz_axis": "along c (towards a neighbouring Au)"}, "Au3": {"isomer_shift_mm_per_s": null, "quadrupole_splitting_mm_per_s": 0.06}}}, "ground_state": {"method": "r²SCAN", "program": "dft", "energy_above_hull_meV_per_atom": 65, "magnetic_order": "none"}, "notes_on_the_results": {"notes": ["The parameters are for atoms at rest. Velocities are for the γ ray of 77.3 keV. The splitting has the sign of eQVzz, for the ground level's tabulated quadrupole moment Q of +547 mb (Stone, IAEA, INDC(NDS)-0833, 2021). A site's number counts its element's sites in the structure's order.", "At Au1 the isomer shift comes out as +6.72 mm/s.", "At Au1, a coarser mesh of k-points changes the quadrupole splitting by 0.03 mm/s.", "So its gradient, in 10²¹ V/m², isn't given as a value: Vzz = −0.97 along c and η = 0.", "At Au2 the isomer shift comes out as +6.06 mm/s.", "At Au2, a coarser mesh of k-points changes the quadrupole splitting by 0.03 mm/s.", "At Au3 the isomer shift comes out as +6.77 mm/s.", "At Au3, a coarser mesh of k-points changes the quadrupole splitting by 0.04 mm/s.", "So its gradient, in 10²¹ V/m², isn't given as a value: Vzz = +0.59 along c and η = 0.", "By Löwdin's projections in the DFT code, Au1's d orbitals hold 9.59 electrons, and dxy + dx²−y² − (dxz + dyz)/2 − dz² is +0.01, with z along the axis of Vzz; Au2's d orbitals hold 9.60 electrons, and dxy + dx²−y² − (dxz + dyz)/2 − dz² is 0.00, with z along the axis of Vzz; Au3's d orbitals hold 9.60 electrons, and dxy + dx²−y² − (dxz + dyz)/2 − dz² is 0.00, with z along the axis of Vzz. These counts move charge from anions to cations, so they compare only between sites with like neighbours, and to about 0.03 electron. A positive imbalance makes Vzz more positive, but uneven p orbitals, which aren't counted, often outweigh it.", "The isomer shift is against a source in Pt, from the density at the nucleus by a straight line that is fitted to the measured shifts of 12 sites. It misses those by nearly a fifth of their range, so the shift isn't given as a value."]}, "run_times": {"this_property": ["r²SCAN single point with electric field gradients (10 atoms, 1,452 k-points): 2.6 min on 4 vCPUs (Intel Xeon).", "r²SCAN single point with electric field gradients on a coarser k-mesh as a check (10 atoms, 864 k-points): 72 s on 4 vCPUs (Intel Xeon).", "r²SCAN single point (10 atoms, 507 k-points): 42 s on 4 vCPUs (AMD EPYC).", "Together these used 18 vCPU-minutes."]}}